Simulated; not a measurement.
{"formula": "Ca2ScTcO6", "space_group": "P2_1/c", "property": "plasma frequency and Fermi velocity", "method": {"name": "r²SCAN", "program": "The DFT code and BoltzTraP2 26.3.1", "known_error": "In our tests on 28 metals, its plasma frequencies missed the measured ones by 13% in the median and were mostly too high, most of all in the magnets Fe and FeSn, at 1.7 and 2.6 times the measured."}, "notes": ["BoltzTraP2 interpolated the bands from 638 irreducible k-points. The sums over the Fermi surface are at 300 K, without spin–orbit coupling. The plasma frequency is Drude's, unscreened. All electrons are taken to have one mean free path λ, which isn't calculated. Correlations that make electrons heavier are left out.", "These are the figures of the magnetic order that is given, and can change much with that order.", "The remaining notes are on the crystal's structure and ground state.", "Without a U, r²SCAN can turn an insulating oxide or halide with moments into a metal.", "r²SCAN can give a metal moments that are too large, or that the real one lacks, and can choose the wrong order."], "caution": "Some of these results are doubtful; see the notes after them.", "values": {"plasma_frequency_eV": 0.37, "rms_fermi_velocity_1e5_m_per_s": 0.69, "resistivity_times_mean_free_path_1e-16_ohm_m2": 278, "lowest_plasma_frequency_eV": 0.3, "highest_plasma_frequency_eV": 0.41, "resistivity_times_mean_free_path_along_best_axis_1e-16_ohm_m2": 230, "resistivity_times_mean_free_path_along_worst_axis_1e-16_ohm_m2": 399, "spin_polarisation_of_current_percent": 100}, "structure": {"cell": {"a": 5.456, "b": 5.617, "c": 9.503, "beta": 125.27}, "sites": [["Ca", "4e", 0.2634, 0.0521, 0.7483], ["Sc", "2a", 0, 0, 0], ["Tc", "2d", 0.5, 0, 0.5], ["O", "4e", 0.1663, 0.029, 0.2593], ["O", "4e", 0.2597, 0.7004, 0.0505], ["O", "4e", 0.3589, 0.2154, 0.0507]], "relaxed_in": "r²SCAN", "starting_structure": "a calculated one from the Alexandria database"}, "ground_state": {"method": "r²SCAN", "program": "dft", "energy_above_hull_meV_per_atom": 0, "magnetic_order": "ferromagnetic", "kind_of_order_is_decided_in_this_method": false}, "notes_on_the_results": {"notes": ["The plasma frequency is 0.41 eV along b, 0.39 at 3° from the normal to the bc plane and 0.30 at 3° from c, with a root mean square of 0.37.", "The resistivity times λ is 230 × 10⁻¹⁶ Ω m² along b, 252 at 7° from the normal to the bc plane and 399 at 7° from c, with a harmonic mean of 278.", "The mean plasma frequency is 0.37 eV for the majority spin and 0.00 eV for the minority spin, which add in squares. In these sums the two spins have 0.13 and 0.00 states per eV and atom. With one relaxation time, the current's spin polarisation is 100%, in favour of the majority spin.", "In this method it has few carriers, whose number rests on a slight overlap of the bands, so these figures are only rough.", "The remaining notes are on the crystal's structure and ground state.", "The magnetic order is undecided, since the lowest states are too close to rank with confidence."]}, "run_times": {"this_property": ["r²SCAN single point with band energies, 5 runs (20 atoms, 400 k-points, spin-polarised): from 62 s (bands at 92 k-points) to 2.7 min (bands at 320 k-points) on 16 vCPUs, summing to 8.3 min.", "BoltzTraP2, band interpolation and Boltzmann transport, 3 runs (20 atoms, 6 bands): from 2 s (92 irreducible k-points) to 3 s (638 irreducible k-points) on 4 vCPUs (Intel Xeon), summing to 7 s.", "Together these used 2.2 vCPU-hours."]}}